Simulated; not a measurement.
{"formula": "Ir3Zn8", "space_group": "C2/m", "property": "optical response and colour of a metal", "method": {"name": "r²SCAN", "program": "dft", "known_error": "In our tests on 21 metals, its reflectance near 633 nm missed the measured one by 4 percentage points in the median, but by 19 to 28 in copper, TiN and AuAl₂, and in an earlier test by 38 in VN."}, "notes": ["The spectrum is that of independent particles, without local fields or spin–orbit coupling. The free electrons' damping isn't calculated, but taken as 0.1 eV. The transitions between bands are smeared by 0.1 eV, and their lifetimes, which would smooth peaks and dips, are left out.", "A reflectance is a flat surface's at normal incidence, and the colour is that of its mirror reflection in daylight. They and ε are means over polarisations. The film is free-standing and has that mean ε, and the sunlight is AM1.5G. The sphere is far smaller than the wavelength, and a value for a range is a mean over photon energy. The dip is the lowest clear local minimum from 390 to 750 nm, and its place is only rough.", "The lowest plasmon is taken as the first energy at which ε₁ rises through zero with an ε₂ under 2, or under 5 if that zero is sharp. The strongest peak of energy loss can lie far higher. Over 8 eV ε₁ often grazes zero, so the plasmon can be many eV wide, and another zero could have counted. Its energy hasn't been tested against measurement."], "values": {"unscreened_plasma_energy_of_free_electrons_eV": 4.47, "least_unscreened_plasma_energy_over_polarisations_eV": 3.95, "polarisation_of_plasmon_and_onset": "in the direction in which the crystal conducts best", "lowest_plasmon_eV": 15.39, "interband_onset_eV": null, "reflectance_percent": {"450 nm": 42, "550 nm": 48, "633 nm": 52, "650 nm": 52}, "permittivity_at_633_nm": {"ε1": 0.72, "ε2": 19}, "dip_in_reflectance": {"wavelength_nm": 410, "reflectance_percent": 38}, "interband_ε2": {"0.5 eV": 43, "0.75 eV": 27, "1 eV": 22, "1.25 eV": 21, "1.5 eV": 18, "2 eV": 18, "3 eV": 10, "5 eV": 14}, "colour_CIELAB": {"L*": 75, "a*": 0, "b*": 7, "C*": 7}, "sunlight_absorbed_by_an_opaque_piece_percent": 47, "daylight_through_a_10_nm_film_percent": 28, "width_of_hyperbolic_range_eV": 0.0, "absorption_of_a_small_sphere_in_water_um2_per_um3": {"400 to 700 nm": 16, "700 to 1350 nm": 5.9}, "mean_interband_ε2_from_800_to_2500_nm": 25}, "structure": {"cell": {"a": 9.332, "b": 3.133, "c": 10.555, "beta": 104.06}, "sites": [["Ir", "2a", 0, 0, 0], ["Ir", "4i", 0.0956, 0, 0.6447], ["Zn", "4i", 0.1783, 0, 0.2734], ["Zn", "4i", 0.272, 0, 0.9084], ["Zn", "4i", 0.3678, 0, 0.5434], ["Zn", "4i", 0.4547, 0, 0.1792]], "relaxed_in": "r²SCAN", "starting_structure": "a calculated one from the Alexandria database"}, "ground_state": {"method": "r²SCAN", "program": "dft", "energy_above_hull_meV_per_atom": 50, "magnetic_order": "none"}, "notes_on_the_results": {"notes": ["The free electrons' plasma energy is 4.47 eV (5.3 at 31° from c, 4.1 along b and 3.9 at 45° from a). The plasmon is given for light polarised in the direction in which the crystal conducts best. That polarisation's ε₁ first rises through zero at 2.82 eV, but with an ε₂ of 11 that is too damped to count as a plasmon. The lowest zero that is sharp, or has little loss, is the plasmon at 15.39 eV.", "Up to 8 eV, the mean ε₂ of the transitions between bands has a local peak of 15 at 4.2 eV. For light polarised in the direction in which the crystal conducts best, the ε₂ of the transitions between bands is already over 1 at 0.3 eV, the lowest energy that is looked at, so no onset is given. A clear window, in which it stays under 1 just above the plasmon, is looked for only where the plasmon lies under 5 eV.", "At 633 nm, by axis, ε is −4.0 + 17i perpendicular to the ab plane, 1.4 + 26i along a and 4.7 + 14i along b. Depending on the polarisation, the reflectance runs from 43 to 59%, a contrast of 15 points by the unrounded values.", "The absorption of a small sphere of it in water has no strong, clear peak between 0.5 and 5 eV, but rises to 39 μm² per μm³ by 5 eV. The sphere's plasmon needs ε₁ near −3.5 and a small ε₂.", "From 0.90 eV to 2.93 eV, ε₁ is negative for one polarisation and positive for another, and that is the widest of several such stretches. But to count as hyperbolic it has to be larger in size than ε₂ in both, and no such range is 0.05 eV wide. Within that stretch it comes nearest at 1.24 eV, where ε is −14 + 27i at 7° from c and 8.7 + 17i along b."]}, "run_times": {"this_property": ["r²SCAN single point with independent-particle optics (11 atoms, 480 k-points, 240-point k-mesh for the optics, 137 bands, k·p interpolation between the k-points): 51 s on 16 vCPUs (AMD EPYC)."]}}